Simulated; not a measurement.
{"formula": "Mg3RhIn3", "space_group": "C2/m", "property": "electric field gradients and quadrupole couplings", "method": {"name": "r²SCAN", "program": "dft", "known_error": "In our tests on 74 crystals, 83 quadrupole couplings of various elements lay typically 10% from the measured ones, and within 25% four times in five, though small ones can be far off."}, "notes": ["The gradients are for atoms at rest. Vzz is the tensor's principal value of largest size. A coupling is the size of eQVzz/h, for the isotope's tabulated quadrupole moment Q (Stone, IAEA, INDC(NDS)-0833, 2021). A site's number counts its element's sites in the structure's order.", "Spin–orbit coupling is left out, which can move the gradients at and beside In. In our tests it moved some heavy elements' by next to nothing, and Bi's in Bi₂Se₃ by over half."], "caution": "Some of these results are doubtful; see the notes after them.", "values": {"sites": {"Mg1": {"Vzz_1e21_V_per_m2": 1.27, "asymmetry": 0.85, "isotope": "25Mg", "quadrupole_coupling_size_MHz": 6.11, "highest_NQR_line_MHz": 1.66}, "Mg2": {"Vzz_1e21_V_per_m2": -0.59, "asymmetry": 0.65, "isotope": "25Mg", "quadrupole_coupling_size_MHz": 2.86, "highest_NQR_line_MHz": 0.801}, "Mg3": {"Vzz_1e21_V_per_m2": 1.12, "asymmetry": 0.03, "isotope": "25Mg", "quadrupole_coupling_size_MHz": 5.37, "highest_NQR_line_MHz": 1.61}, "Rh": {"Vzz_1e21_V_per_m2": -3.57, "asymmetry": 0.56}, "In1": {"Vzz_1e21_V_per_m2": -11.5, "asymmetry": 0.47, "Vzz_axis": "at 40° to its shortest bond (to Rh)", "isotope": "115In", "quadrupole_coupling_size_MHz": 214, "highest_NQR_line_MHz": 35.0}, "In2": {"Vzz_1e21_V_per_m2": 8.48, "asymmetry": 0.88, "Vzz_axis": "along b", "isotope": "115In", "quadrupole_coupling_size_MHz": 158, "highest_NQR_line_MHz": 24.6}, "In3": {"Vzz_1e21_V_per_m2": -15.6, "asymmetry": 0.85, "Vzz_axis": "towards a neighbouring Rh", "isotope": "115In", "quadrupole_coupling_size_MHz": 292, "highest_NQR_line_MHz": 45.7}}}, "structure": {"cell": {"a": 10.934, "b": 3.337, "c": 16.727, "beta": 105.38}, "sites": [["Mg", "4i", -0.0007, 0, 0.373], ["Mg", "4i", 0.1314, 0, 0.9259], ["Mg", "4i", 0.2519, 0, 0.2535], ["Rh", "4i", 0.3008, 0, 0.6352], ["In", "4i", 0.3533, 0, 0.4747], ["In", "4i", 0.3889, 0, 0.9211], ["In", "4i", 0.4948, 0, 0.7763]], "relaxed_in": "r²SCAN", "starting_structure": "a guess, made by putting other elements into a known structure and scaling its cell"}, "ground_state": {"method": "r²SCAN", "program": "dft", "energy_above_hull_meV_per_atom": 47, "magnetic_order": "none"}, "notes_on_the_results": {"notes": ["By Löwdin's projections, In1's p orbital along the axis of Vzz holds 1.00 electrons, and the two across it 0.75 each on average; In2's p orbital along the axis of Vzz holds 0.79 electrons, and the two across it 0.98 each on average; In3's p orbital along the axis of Vzz holds 1.14 electrons, and the two across it 0.87 each on average. These counts move charge from anions to cations, so they compare only between sites with like neighbours, and to about 0.03 electron. In our tests such counts followed large changes of a gradient, but not always those of about 10%.", "At Mg1, Mg2, Mg3 and Rh, a coarser mesh of k-points may change the gradient by up to a quarter, or by 0.04 × 10²¹ V/m² where it is small.", "Where the asymmetry is near 1, Vzz's sign and axis say little."]}, "run_times": {"this_property": ["r²SCAN single point with electric field gradients, 2 runs (14 atoms): 17 s (375 k-points) and 36 s (720 k-points) on 16 vCPUs (Intel Xeon).", "r²SCAN single point (14 atoms, 375 k-points): 29 s on 16 vCPUs (Intel Xeon).", "Together these used 22 vCPU-minutes."]}}